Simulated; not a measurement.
{"formula": "Ga2O3", "space_group": "Pna2_1", "property": "Seebeck coefficient against doping and temperature", "of": {"carriers": "holes"}, "method": {"name": "Boltzmann equation at a constant relaxation time, on r²SCAN's bands with spin–orbit coupling", "program": "The DFT code and BoltzTraP2 26.3.1", "known_error": "In our only tests with gaps over 1 eV in r²SCAN, on three oxides and TiCoSb, whose gaps reach 2.2 eV, it fell short of all 14 measured coefficients, typically by a third. Our checks add no k-points between the lines that a note describes, so a value can occasionally be off by several times what they show, above all where many bands cross near an edge, as in a supercell."}, "notes": ["Each mass is that of one parabolic band with as many holes and the same conductivity or Seebeck coefficient.", "The values without an axis are for grains of all orientations side by side.", "While one sign of carrier conducts, the coefficient depends on how the relaxation time changes with energy, and not on its length. The second set of values has scattering in proportion to the density of states, which in doped crystals missed measurements by more, nearly always falling short, and sometimes had the wrong sign.", "Doping only moves the Fermi level in the static crystal's bands, which is crude at 10²¹ per cm³. Phonon drag and polarons are left out, and whether the crystal can be so doped or so heated isn't calculated.", "The remaining notes are on the crystal's structure and ground state.", "The gap in r²SCAN is typically 20 to 30% too narrow, by our tests."], "caution": "Some of these results are doubtful; see the notes after them.", "values": {"net_doping_per_cm3": [1e+18, 1e+19, 1e+20, 1e+21], "seebeck_coefficient_microvolt_per_K": {"300 K": [765, 567, 369, 175], "600 K": [833, 635, 437, 240], "900 K": [879, 680, 482, 285]}, "seebeck_coefficient_with_scattering_by_density_of_states_microvolt_per_K": {"300 K": [723, 525, 327, 138], "600 K": [825, 626, 429, 237], "900 K": [891, 693, 495, 301]}, "seebeck_coefficient_by_axis_microvolt_per_K": {"a": {"300 K": [785, 586, 388, 187], "600 K": [837, 639, 440, 242], "900 K": [878, 680, 481, 284]}, "b": {"300 K": [828, 630, 432, 238], "600 K": [883, 685, 486, 288], "900 K": [908, 710, 511, 312]}, "c": {"300 K": [750, 552, 354, 159], "600 K": [817, 618, 420, 223], "900 K": [867, 669, 471, 274]}}, "conductivity_over_relaxation_time_1e18_per_ohm_m_s": {"300 K": [0.003, 0.03, 0.29, 2.5], "600 K": [0.0016, 0.016, 0.16, 1.5], "900 K": [0.0012, 0.012, 0.12, 1.1]}, "conductivity_over_relaxation_time_by_axis_1e18_per_ohm_m_s": {"a": {"300 K": [0.0015, 0.015, 0.15, 1.4], "600 K": [0.00089, 0.0089, 0.089, 0.83], "900 K": [0.00067, 0.0067, 0.066, 0.63]}, "b": {"300 K": [0.0011, 0.011, 0.11, 1.1], "600 K": [0.00095, 0.0095, 0.095, 0.93], "900 K": [0.00085, 0.0085, 0.085, 0.84]}, "c": {"300 K": [0.0063, 0.063, 0.62, 5.2], "600 K": [0.003, 0.03, 0.3, 2.7], "900 K": [0.0021, 0.021, 0.21, 2.0]}}, "fermi_level_below_the_valence_band_top_eV": {"300 K": [-0.18, -0.12, -0.06, 0.0], "600 K": [-0.42, -0.3, -0.18, -0.06], "900 K": [-0.67, -0.49, -0.31, -0.13]}, "conductivity_mass_in_electron_masses": {"300 K": [9.5, 9.5, 9.7, 11], "600 K": [17, 17, 17, 19], "900 K": [23, 23, 23, 24]}, "seebeck_mass_in_electron_masses": {"300 K": [8.2, 8.2, 8.2, 7.7], "600 K": [7.0, 7.0, 6.9, 6.7], "900 K": [6.6, 6.6, 6.6, 6.5]}, "highest_power_factor_over_relaxation_time_1e10_W_per_m_K2_s": {"300 K": 7.8, "600 K": 8.6, "900 K": 9.4}, "doping_at_that_power_factor_per_cm3": {"300 K": 9e+20, "600 K": 1e+21, "900 K": 1e+21}, "seebeck_coefficient_at_that_power_factor_microvolt_per_K": {"300 K": 188, "600 K": 240, "900 K": 285}, "gap_of_these_bands_eV": 3.16}, "structure": {"cell": {"a": 5.043, "b": 8.671, "c": 9.285}, "sites": [["Ga", "4a", 0.1788, 0.0319, 0], ["Ga", "4a", 0.1785, 0.3483, 0.2023], ["Ga", "4a", 0.1875, 0.6617, 0.013], ["Ga", "4a", 0.1922, 0.3493, 0.7907], ["O", "4a", 0.021, 0.1675, 0.1422], ["O", "4a", 0.0221, 0.4881, 0.637], ["O", "4a", 0.0272, 0.8247, 0.1306], ["O", "4a", 0.1509, 0.0019, 0.4075], ["O", "4a", 0.1508, 0.6708, 0.375], ["O", "4a", 0.1536, 0.3409, 0.4018]], "relaxed_in": "r²SCAN", "starting_structure": "a calculated one from the Materials Cloud three-dimensional crystals database, as copied in the data set Massive Atomic Diversity"}, "ground_state": {"method": "r²SCAN", "program": "dft", "energy_above_hull_meV_per_atom": 16, "magnetic_order": "none"}, "notes_on_the_results": {"notes": ["The holes are so heavy that they may hop rather than move in bands, which the calculation assumes.", "The bands have a gap of 3.16 eV, against a gap of 3.16 eV without spin–orbit coupling.", "Within 0.3 eV of their top, the valence bands have maxima at Γ (one valley), at the zone-boundary point k = (0, 0.5, 0) (one valley, 0.02 eV lower), at the zone-boundary point k = (0.5, 0, 0) (one valley, 0.06 eV lower), at the zone-boundary point k = (0.5, 0, 0) (one valley, 0.11 eV lower) and further off at other points. Here k is in the reciprocal axes of the conventional cell. Valleys with a barrier of under 15 meV between them count as one. Where two bands cross, the interpolation can make the crossing look like a valley.", "The sums count the calculated bands' states within 1.2 eV of the band edges, with BoltzTraP2's limit on the Fermi function's argument (fd._FD_XMAX) set to 60. For the second set, our script finds the mean squared velocity at each energy in bins of 0.005 meV, on up to eight randomly shifted k-meshes.", "BoltzTraP2 interpolated the bands from 232 k-points that symmetry leaves distinct, and misses further points near the edges by about 1 meV. The crystal's lattice planes lie up to 9.3 Å apart, so each k-point near a band edge was put on a line of 12 across the zone, at right angles to those planes. As a check, the sums were repeated with lines of half as many, and with a Fourier series that is smoother from one line to the next, each time with other random shifts. That changes the given tables of Seebeck coefficients and conductivities by 5% or less, with a coefficient's size taken as at least 86 μV/K and at most 500.", "The highest power factor is sought among the dopings of 10¹⁷ to 10²¹ per cm³ that give the coefficient the carriers' own sign, and leave the Fermi level within 0.5 eV of the gap. At 600 and 900 K it is still rising at one of those limits.", "The remaining notes are on the crystal's structure and ground state.", "The crystal lies 16 meV per atom above another structure of this formula, a measured one (COD 2004987) in space group C2/m."]}, "run_times": {"this_property": ["r²SCAN+SOC single point with band energies, 3 runs (40 atoms, 24 k-points): from 46 s (bands at 24 k-points) to 3.6 min (bands at 49 k-points) on 16 vCPUs, summing to 6.5 min.", "r²SCAN+SOC single point with band energies, 2 runs (40 atoms, 24 k-points, bands at 80 k-points): 3.7 to 7.9 min each on 16 vCPUs (Intel Xeon).", "BoltzTraP2, band interpolation and Boltzmann transport, 3 runs (40 atoms, 48 bands): from 22 s to 26 s (both of those: 232 irreducible k-points) on 4 vCPUs (AMD EPYC), summing to 73 s.", "BoltzTraP2, band interpolation and search for valleys (40 atoms, 48 bands, 78 irreducible k-points): 2 s on 4 vCPUs (AMD EPYC).", "Together these used 4.9 vCPU-hours."]}}